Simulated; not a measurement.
{"formula": "Ce3CdAlS7", "space_group": "P6_3", "property": "effective masses", "method": {"name": "r²SCAN without spin–orbit coupling or phonons, as the bare bands' conductivity masses, averaged over each edge's carriers at 300 K", "program": "The DFT code and BoltzTraP2 26.3.1"}, "notes": ["A carrier's mass is the harmonic mean over directions.", "The distance to the next band is the least at one k-point, among the states within 0.1 eV of the edge.", "A density-of-states mass is that of one band with both spins which would hold as many carriers.", "The moments are held in their order, which a real crystal may have lost at 300 K. Another order, even of nearly the same energy, can halve or double a heavy mass.", "Values are capped at 50 mₑ. A heavier mass is only rough, and the interpolation's noise can make it far too light.", "Coordinates of k are in the reciprocal axes of the conventional cell.", "The remaining notes are on the crystal's structure and ground state.", "r²SCAN leaves the 4f electron of trivalent Ce at the Fermi level, which can make an insulator a metal. A partly filled 4f shell has several states in r²SCAN, and a calculation can end in one that is up to 0.1 eV per atom above the lowest.", "r²SCAN can choose the wrong magnetic order, or give one to a crystal that really has none."], "caution": "Some of these results are doubtful; see the notes after them.", "values": {"electron_mass_mₑ": 41, "electron_masses_by_direction_mₑ": {"in the ab plane": "over 50", "along c": 16}, "electron_density_of_states_mass_mₑ": 11, "effective_density_of_conduction_states_at_300_K_per_cm3": 9.6e+20, "conduction_bottom_at": "K", "distance_to_the_next_conduction_band_of_its_spin_eV": 0.0, "distance_to_the_conduction_bottom_of_the_other_spin_eV": 0.6, "hole_mass_mₑ": "over 50", "hole_masses_by_direction_mₑ": {"in the ab plane": "over 50", "along c": 35}, "hole_density_of_states_mass_mₑ": 20, "effective_density_of_valence_states_at_300_K_per_cm3": 2.3e+21, "valence_top_at": "near k = (0, 0, 0.38)", "distance_to_the_next_valence_band_of_its_spin_eV": 0.0, "distance_to_the_valence_top_of_the_other_spin_eV": 1.27}, "structure": {"cell": {"a": 10.148, "c": 6.204}, "sites": [["Ce", "6c", 0.142, 0.3783, 0], ["Cd", "2a", 0, 0, 0.2911], ["Al", "2b", "1/3", "2/3", 0.421], ["S", "2b", "1/3", "2/3", 0.782], ["S", "6c", 0.0985, 0.2502, 0.556], ["S", "6c", 0.1018, 0.5809, 0.2712]], "relaxed_in": "r²SCAN", "starting_structure": "a calculated one from the Materials Project"}, "ground_state": {"method": "r²SCAN", "program": "dft", "energy_above_hull_meV_per_atom": 20, "magnetic_order": "ferromagnetic", "kind_of_order_is_decided_in_this_method": false}, "notes_on_the_results": {"notes": ["Electrons, whose edge lies at K: 200 mₑ in the ab plane and 15.7 along c, with a harmonic mean of 40.8. Their density-of-states mass, that of one band with both spins which would hold as many carriers as all their valleys do, is 11.4 mₑ. At the edge's own wavevector, the next band of its spin lies 0.07 eV higher. Among the states within 0.1 eV of the edge, that vertical distance falls to zero. The other spin's edge lies about 0.60 eV higher.", "Holes, whose edge lies at a point near k = (0, 0, 0.38): 350 mₑ in the ab plane and 35.4 along c, with a harmonic mean of 88. Their density-of-states mass, that of one band with both spins which would hold as many carriers as all their valleys do, is 20.5 mₑ. At the edge's own wavevector, the next band of its spin lies 0.02 eV lower. Among the states within 0.1 eV of the edge, that vertical distance falls to zero. The other spin's edge lies about 1.27 eV lower.", "HSE06 puts the valence top near k = (0, 0, 0.15), so the holes' masses may differ from these.", "The gap of these bands, 0.86 eV, is well under HSE06's, 3.23, so their edges may be other states than the real ones, or have other shapes.", "The conduction band may be cerium's 4f, which r²SCAN misplaces.", "The interpolation failed our checks on a uniform k-mesh of 112 points, so these masses are from one of 360, with any finer points near the band edges.", "A check of the slopes at some points suggests that the interpolation makes the holes about 9% too light.", "The remaining notes are on the crystal's structure and ground state.", "The magnetic order is undecided, since the runs disagree on how the lowest states rank.", "Beside the open 4f shell of trivalent Ce, the gap in r²SCAN usually opens at the 4f levels, and one of this size was typically a third of HSE06's in our tests."], "on_the_method": {"known_error": "We have no test on magnets or on bands as narrow as its electrons' and holes', whose masses depend strongly on the functional, and whose real carriers often hop as small polarons."}}, "run_times": {"this_property": ["r²SCAN single point with band energies, 10 runs (24 atoms, 96 k-points, spin-polarised): from 13 min (bands at 16 k-points) to 23 min (bands at 320 k-points) on 16 vCPUs (AMD EPYC), summing to 2.9 h.", "BoltzTraP2, band interpolation and Boltzmann transport, 2 runs (24 atoms, 24 bands): 5 s (16 irreducible k-points) and 7 s (97 irreducible k-points) on 4 vCPUs.", "Together these used 47 vCPU-hours."]}}